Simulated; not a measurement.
{"conductor": "TaC (rock salt)", "boundary": "Σ17 (223)[1-10] symmetric tilt boundary", "disorientation_deg": 61.9, "series": ["The resistance of grain boundaries in TaC (rock salt): symmetric tilt about [1-10]", "The resistance of the Σ17 (223)[1-10] symmetric tilt boundary in cubic conductors"], "method": "Landauer transmission at zero bias between two semi-infinite perfect crystals, from plane-wave PAW DFT in our DFT code, in r²SCAN, PBEsol, LAK (the meta-GGA of Lebeda, Aschebrock and Kümmel) and PBEsol+SOC (with spin–orbit coupling), all on one structure. The junction's potential comes from a slab of 180 atoms, with about 15 Å or more of each crystal, k-points that span 57 Å or more, Fermi–Dirac occupations at 300 K and no search for lower electronic states. Each crystal's potential comes from a bulk run of its own. The plane waves fade out smoothly around 390 eV in r²SCAN, 390 eV in PBEsol, 570 eV in LAK and 390 eV in PBEsol+SOC. The conductance per area, G, is averaged over the electrons' energies at 300 K, with the atoms at rest, and is summed over 308 inequivalent k-points in r²SCAN, which the program refined. With G₁ and G₂ the perfect crystals' ballistic conductances, the specific resistance is 1/G − (1/G₁ + 1/G₂)/2, a formula that takes the arriving electrons' directions to be randomised. 1 fΩ m² is 10⁻¹⁵ Ω m². In r²SCAN, PBEsol, LAK and PBEsol+SOC we left out the program's second self-consistent run, at 300 K and on refined k-points.", "structure_found_by": "The clean boundary is flat, ordered and at 0 K. 974 trials on interatomic potentials, ranked by the learned potential PET-MAD, proposed its forms, at the crystal's own composition. r²SCAN relaxed the best in a periodic bicrystal, whose boundaries are about 12 Å apart, and this is the lowest that ended soundly, or the simplest that ties with it. It was then set between two perfect crystals at r²SCAN's lattice, which were held at the offset of that bicrystal's grains, and r²SCAN relaxed the 19 Å between them again, in a slab with about 7 Å or more of each.", "tests": "On 15 ordered grain boundaries in 11 conductors, 25 Å of each crystal in the slab changed the resistance by at most 0.5%. Relaxing a region about 10 Å thicker around each of those boundaries changed its resistance by at most 2%. As a second code, SIESTA with TBtrans repeated 200 of our smaller ordered boundaries in PBEsol, on the same structures and by the same formula. Of those, 95 had a guest, and 183 were drawn at random. It gave no result on 2 more. Our DFT code's whole resistance differed from SIESTA's by a median 1.3%, and by at most 20%.", "lab_check": "We found no usable measurement of the resistance of a boundary or fault in such a compound. On elemental metals' clean boundaries this method missed its lab check, as in earlier studies, since real polycrystals resisted up to several times as much.", "doubts": ["Some of these results are doubtful; see the notes after them."], "results": {"r²SCAN": {"specific_resistance_fOhm_m2": 1.25, "conductance_per_fOhm_m2": 0.4692, "perfect_crystal's_ballistic_conductance_per_fOhm_m2": 1.13, "percent_of_channels_reflected": 58.5, "program's_estimate_of_the_k_sum's_error_in_the_conductance_percent": 0.7}, "PBEsol": {"specific_resistance_fOhm_m2": 1.2, "conductance_per_fOhm_m2": 0.4779, "perfect_crystal's_ballistic_conductance_per_fOhm_m2": 1.13, "percent_of_channels_reflected": 57.6, "program's_estimate_of_the_k_sum's_error_in_the_conductance_percent": 0.7}, "LAK": {"specific_resistance_fOhm_m2": 1.26, "conductance_per_fOhm_m2": 0.4682, "perfect_crystal's_ballistic_conductance_per_fOhm_m2": 1.14, "percent_of_channels_reflected": 58.8, "program's_estimate_of_the_k_sum's_error_in_the_conductance_percent": 0.8}, "PBEsol+SOC": {"specific_resistance_fOhm_m2": 1.21, "conductance_per_fOhm_m2": 0.4761, "perfect_crystal's_ballistic_conductance_per_fOhm_m2": 1.12, "percent_of_channels_reflected": 57.6, "program's_estimate_of_the_k_sum's_error_in_the_conductance_percent": 0.8}}, "range_across_methods_as_percent_of_their_mean": 4.2, "resistivity_that_one_such_boundary_across_a_line_every_10_nm_would_add_uOhm_cm": {"r²SCAN": 12.5, "PBEsol": 12.0, "LAK": 12.6, "PBEsol+SOC": 12.1}, "copper_calculated_likewise": {"boundary": "Σ5 (210)[001] symmetric tilt boundary", "specific_resistance_fOhm_m2": {"r²SCAN": 0.142, "PBEsol": 0.14, "LAK": 0.146}, "this_boundary's_over_that": {"r²SCAN": 8.8, "PBEsol": 8.6, "LAK": 8.6}}, "the_boundary": {"about": "In r²SCAN, for the clean boundary in the periodic bicrystal. A bond joins unlike atoms within 2.79 Å. An atom is disturbed if its neighbours lie, as a root mean square, over a tenth of the shortest bond from their places in either grain.", "lattice_constants_A": [4.462, 4.462, 4.462], "energy_J_m2": 2.256, "excess_volume_A3_per_A2": 0.24, "repeat's_area_A2": 41.0, "the_boundary's_plane_is": "a mirror", "disturbed_atoms_per_nm2": 39.0, "net_bonds_missing_per_nm2": 4.9, "shortest_distances_A": {"bicrystal": {"C–C": 1.57, "C–Ta": 2.07, "Ta–Ta": 2.63}, "bulk": {"C–C": 3.16, "C–Ta": 2.23, "Ta–Ta": 3.16}}}, "its_electrons": {"method": "r²SCAN", "percent_reflected_at_0.15_eV_below_the_Fermi_level_at_it_and_0.15_eV_above": [59, 58, 58], "least_and_most_Bader_charge_e": {"between_the_crystals": {"C": [-2.05, -1.43], "Ta": [1.58, 2.04]}, "in_the_lower_crystal": {"C": -2.01, "Ta": 2.0}}}, "structure": {"repeat_in_the_plane_A": [[3.155, 0.0, 0.0], [0.0, 13.0085, 0.0]], "lower_crystal": {"fills_the_heights_below_A": 2.824, "vectors_A": [[-3.155, 0.0, 0.0], [0.0, -13.0085, 0.0], [1.5775, -2.6782, 0.5411]], "atoms_A": [["Ta", 2.366, 7.078, 2.012], ["C", 2.366, 7.843, 5.8]]}, "atoms_between_A": [["C", 0.789, 8.231, 3.082], ["Ta", 2.366, 1.728, 3.095], ["C", 2.366, 5.558, 3.628], ["Ta", 0.789, 12.051, 3.629], ["C", 0.789, 2.88, 4.176], ["Ta", 2.366, 9.381, 4.165], ["C", 2.366, 0.183, 4.712], ["Ta", 0.789, 6.714, 4.696], ["C", 0.789, 10.497, 5.271], ["Ta", 2.366, 4.044, 5.245], ["C", 2.366, 7.834, 5.813], ["Ta", 0.789, 1.344, 5.762], ["C", 0.789, 5.191, 6.347], ["Ta", 2.366, 11.656, 6.342], ["C", 2.366, 2.531, 6.846], ["Ta", 0.789, 8.949, 6.917], ["C", 0.789, 12.804, 7.379], ["Ta", 2.366, 6.308, 7.478], ["C", 2.366, 10.104, 7.968], ["Ta", 0.789, 3.657, 8.009], ["Ta", 2.366, 0.982, 8.378], ["C", 0.789, 7.453, 8.574], ["Ta", 0.789, 11.247, 9.071], ["C", 2.366, 4.777, 9.1], ["C", 0.789, 2.163, 9.514], ["Ta", 2.366, 8.631, 9.613], ["C", 2.366, 12.341, 10.102], ["Ta", 0.789, 5.91, 10.141], ["Ta", 2.366, 3.25, 10.717], ["C", 0.789, 9.862, 10.718], ["Ta", 0.789, 0.564, 10.825], ["C", 2.366, 6.974, 11.352], ["C", 2.366, 1.526, 12.141], ["C", 0.789, 4.182, 12.141], ["Ta", 0.789, 8.268, 12.141], ["Ta", 2.366, 10.846, 12.141], ["C", 2.366, 6.974, 12.93], ["Ta", 0.789, 0.564, 13.457], ["C", 0.789, 9.862, 13.564], ["Ta", 2.366, 3.25, 13.565], ["Ta", 0.789, 5.91, 14.141], ["C", 2.366, 12.341, 14.18], ["Ta", 2.366, 8.631, 14.669], ["C", 0.789, 2.163, 14.768], ["C", 2.366, 4.777, 15.182], ["Ta", 0.789, 11.247, 15.211], ["C", 0.789, 7.453, 15.708], ["Ta", 2.366, 0.982, 15.904], ["Ta", 0.789, 3.657, 16.273], ["C", 2.366, 10.104, 16.314], ["Ta", 2.366, 6.308, 16.804], ["C", 0.789, 12.804, 16.903], ["Ta", 0.789, 8.949, 17.365], ["C", 2.366, 2.531, 17.436], ["Ta", 2.366, 11.656, 17.94], ["C", 0.789, 5.191, 17.934], ["C", 2.366, 7.834, 18.469], ["Ta", 0.789, 1.344, 18.52], ["C", 0.789, 10.497, 19.011], ["Ta", 2.366, 4.044, 19.037], ["C", 2.366, 0.183, 19.57], ["Ta", 0.789, 6.714, 19.586], ["C", 0.789, 2.88, 20.106], ["Ta", 2.366, 9.381, 20.117], ["C", 2.366, 5.558, 20.654], ["Ta", 0.789, 12.051, 20.653], ["C", 0.789, 8.231, 21.2], ["Ta", 2.366, 1.728, 21.187]], "upper_crystal": {"fills_the_heights_above_A": 21.458, "vectors_A": [[3.155, 0.0, 0.0], [0.0, 13.0085, 0.0], [-1.5775, 2.6782, 0.5411]], "atoms_A": [["Ta", 0.789, 5.93, 14.153], ["C", 0.789, 5.165, 17.941]]}}, "notes_on_the_results": {"doubts": ["In the transmission's longer slab r²SCAN leaves a force of 0.21 eV/Å on a relaxed atom."]}, "run_times": ["r²SCAN relaxation between two leads, in our DFT code (120 atoms): 307 s on 32 vCPUs (AMD EPYC 9755).", "r²SCAN transmission in our DFT code (180 atoms): 89 s on one H100.", "PBEsol transmission in our DFT code (180 atoms): 83 s on one H100.", "LAK transmission in our DFT code (180 atoms): 107 s on one H100.", "PBEsol+SOC transmission in our DFT code (180 atoms): 464 s on one H100."]}